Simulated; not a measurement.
{"material": "amorphous SiO₂/largely crystalline HfO₂ with an oxide layer of 75% Ag and 25% Ti", "family": "dipole layers between amorphous silica and largely crystalline hafnia", "design": {"dopant": "Ag", "codopant": "Ti", "share": 25}, "added_cations_1e14_per_cm2": {"Ag": 5.44, "Ti": 1.81}, "method": "Learned potentials made this structure. NEP89 quenched the two films, and PET-MAD relaxed them, and then, with every mass set to 25 u, melted the middle of the stack at 5000 K, held it at 3200 K for 4.5 ps, cooled it to 1400 K in 9 ps and then to 100 K, and relaxed it. r²SCAN at 500 eV (PAW, Γ point, dipole correction) then relaxed it for up to 12 steps, towards 0.12 eV/Å. Atoms tagged 0 stayed where the potentials put them, and those tagged 2 moved as one body. The undoped stacks' and crystalline oxides' values were calculated beforehand in the DFT code, with the same PAW files. A threshold shift is the vacuum step of a blank, which is the same stack with a layer of HfO₂, less this stack's.", "check_against_measurements": "This method missed its check: for six elements, differences between mean shifts were 0.32 V off, where 0.25 was allowed and predicting no change gives 0.44. That supports a large change's direction, and not its size. The other quantities are unchecked. No measured shift was compared for Ag. Measured with Ti alone, in other stacks: about +0.25 V for 1 nm of its oxide (Maeng et al., Applied Physics Letters 96, 082905, 2010).", "limits": "There is no silicon channel, gate metal or fixed charge, and the layer was put at the interface by hand. The potentials have no explicit long-range electrostatics. PET-MAD's energies favour large dipoles more than r²SCAN's do, so it probably exaggerates differences between layers. The slab's free faces can set its gap. The melt's height is fixed by an assumed volume for each oxide, which the added thickness mostly repeats.", "note": "This is one small glass. Its step scatters from glass to glass by 0.6 to 1.2 V, depending on the layer, so only the mean of many is a prediction. A state's shares are as the DFT code divides it among the atoms, and another division would give other shares.", "zero_of_the_shifts": "The blank only adds HfO₂ to HfO₂, which should shift nothing, yet its vacuum step lies 0.26 ± 0.05 V from that of the stack with no layer, for an unknown cause. So the zero of these shifts is unsure by about that much, and those from the blank were mostly more negative than the measured ones.", "threshold_shift_of_all_cells_V": {"mean": -0.882, "standard_error": 0.079, "cells": 122, "mean_from_the_stack_with_no_layer": -0.603}, "r2SCAN": {"vacuum_step_hafnia_less_silica_eV": -2.349, "slab_gap_eV": 2.215, "highest_filled_state_shares": {"Si": 0.03, "O": 0.65, "Hf": 0.01, "Ti": 0.0, "Ag": 0.31}, "lowest_empty_state_shares": {"Si": 0.01, "O": 0.31, "Hf": 0.03, "Ti": 0.11, "Ag": 0.54}, "threshold_shift_V": 0.554, "largest_force_left_eV_per_angstrom": 0.088, "dopants": {"Ag": {"effective_coordination_number": 2.93, "oxygen_bond_angstrom": 2.266, "share_of_its_oxygens_on_Si": 0.44, "share_of_its_oxygens_on_Hf": 0.5}, "Ti": {"effective_coordination_number": 3.86, "oxygen_bond_angstrom": 1.847, "share_of_its_oxygens_on_Si": 0.22, "share_of_its_oxygens_on_Hf": 0.56}}, "Si_O_Si_bridges": 45, "oxygens_on_one_Si": 6, "O_O_bonds": 0}, "structure_from_the_learned_potentials": {"cell_angstrom": [10.5, 10.5, 28.0], "elements": "Si O O Si O O Si O O O O O O O O O O O Si Si O Si O O O O Si Si O O Si O O Si Si O Si O Si Si O O O O Si Si O O O O O O O Si Si O O O Si Si Si O O Si O O O Si O O O Si O O O O Hf O O O O Hf O O O O Hf O O O O O O Hf O Hf O O Hf O O O O Hf Hf Hf Hf Hf O Hf Hf Hf Hf O Hf Hf Hf O Hf O O O O Hf O Hf O O O O O O O O O O Hf O O Hf O Hf O O Ti O Ag Ag Ag O O Ti O O Ag Ag O O Ag", "tags": "001001101000110110010000100110111011001001111000011011011100100101110101111211211112112222121222212212221121211121221122111221112212122211222112111111111111111", "positions_angstrom": [[9.808, 4.388, 5.796], [6.827, 3.411, 7.59], [9.863, 6.192, 11.605], [0.954, 9.727, 6.243], [6.502, 7.398, 5.247], [5.038, 6.839, 9.563], [3.014, 4.516, 9.009], [2.878, 5.903, 8.152], [8.656, 7.465, 9.573], [0.759, 0.532, 5.258], [5.803, 4.938, 5.799], [9.678, 7.114, 7.251], [5.736, 6.066, 11.968], [4.444, 1.049, 11.327], [9.866, 4.404, 7.41], [3.058, 8.317, 9.09], [9.724, 1.262, 11.649], [4.779, 7.23, 7.084], [6.358, 0.833, 6.231], [8.806, 0.066, 10.942], [8.28, 4.0, 5.402], [10.03, 7.358, 5.688], [0.396, 3.266, 5.303], [7.738, 0.859, 7.13], [6.195, 4.572, 9.931], [0.888, 8.255, 5.562], [6.811, 3.658, 5.993], [10.114, 7.118, 10.264], [2.47, 9.92, 11.066], [4.859, 0.7, 6.947], [0.053, 4.538, 8.862], [2.876, 7.361, 11.661], [6.437, 2.215, 12.496], [3.263, 0.778, 7.382], [5.842, 3.413, 8.864], [3.633, 4.833, 10.541], [3.914, 7.117, 8.427], [10.159, 9.804, 7.265], [6.045, 1.384, 11.156], [6.037, 6.415, 6.442], [4.265, 3.652, 8.408], [5.795, 4.489, 13.912], [6.104, 2.055, 9.681], [1.546, 3.824, 8.964], [5.122, 5.606, 10.566], [0.844, 1.93, 6.108], [7.196, 6.24, 7.601], [6.655, 10.052, 5.25], [10.175, 5.834, 5.121], [1.886, 1.958, 11.122], [0.354, 6.054, 9.266], [2.39, 1.992, 6.671], [0.719, 8.26, 10.335], [2.997, 0.843, 10.591], [7.415, 8.677, 5.644], [9.189, 9.166, 11.564], [9.483, 4.035, 10.006], [3.177, 0.96, 8.989], [9.21, 0.554, 7.777], [8.287, 7.394, 8.019], [0.535, 2.08, 12.095], [6.299, 2.237, 5.386], [8.869, 8.301, 5.0], [2.318, 8.374, 10.583], [10.222, 1.77, 7.308], [8.007, 4.549, 12.303], [7.175, 0.237, 11.142], [6.795, 5.4, 13.004], [7.6, 8.695, 7.287], [9.063, 0.336, 9.352], [2.43, 9.941, 6.911], [9.452, 4.604, 11.553], [6.323, 2.665, 18.712], [7.439, 6.533, 13.948], [6.237, 5.283, 19.268], [6.207, 9.003, 22.989], [6.025, 4.06, 17.285], [9.624, 0.111, 19.291], [2.709, 9.006, 22.991], [7.435, 5.784, 16.972], [6.252, 8.71, 15.85], [9.707, 9.698, 17.212], [6.894, 2.964, 15.813], [4.454, 6.6, 20.986], [9.704, 5.89, 19.176], [2.698, 0.19, 19.338], [4.452, 2.602, 22.562], [9.705, 6.564, 22.947], [0.955, 9.325, 21.177], [2.705, 3.751, 23.0], [8.213, 8.27, 17.782], [6.203, 1.309, 22.933], [4.327, 2.939, 17.121], [2.706, 10.44, 21.457], [0.948, 1.354, 20.978], [6.207, 10.44, 21.46], [4.451, 1.35, 20.977], [9.497, 8.213, 15.582], [9.707, 10.444, 21.463], [9.707, 9.008, 22.995], [5.965, 7.827, 18.812], [4.456, 9.323, 21.171], [7.956, 1.353, 20.981], [4.457, 7.856, 22.567], [0.958, 1.828, 18.929], [8.066, 1.533, 18.937], [0.953, 2.602, 22.567], [1.341, 1.066, 15.39], [6.2, 3.751, 22.99], [4.424, 6.448, 18.861], [1.108, 6.556, 18.708], [7.82, 6.597, 18.852], [7.958, 7.856, 22.568], [2.681, 2.722, 19.086], [6.204, 5.191, 21.466], [2.704, 5.192, 21.473], [7.68, 7.361, 15.686], [9.657, 2.709, 18.649], [0.956, 7.858, 22.572], [9.704, 1.312, 22.938], [2.845, 4.673, 14.813], [0.671, 8.391, 17.89], [1.606, 2.733, 16.475], [9.706, 5.194, 21.474], [7.959, 6.602, 20.985], [2.54, 9.56, 17.648], [0.95, 0.422, 17.485], [6.27, 0.215, 19.4], [7.956, 4.076, 21.18], [7.96, 9.325, 21.175], [0.073, 3.656, 12.28], [2.706, 6.563, 22.944], [4.47, 5.41, 17.152], [2.701, 1.309, 22.928], [0.955, 4.078, 21.185], [6.209, 6.56, 22.938], [6.303, 9.501, 17.764], [2.5, 9.955, 15.666], [4.451, 4.073, 21.175], [7.954, 2.605, 22.567], [9.703, 3.753, 23.0], [4.366, 1.654, 18.794], [4.483, 10.456, 17.528], [0.952, 6.605, 20.99], [2.774, 4.225, 16.492], [7.873, 0.3, 17.318], [4.899, 10.295, 14.916], [0.869, 6.878, 15.253], [2.759, 6.103, 13.27], [3.065, 7.779, 18.321], [1.486, 5.536, 17.05], [5.917, 2.683, 14.184], [2.699, 5.478, 19.428], [1.139, 1.651, 13.529], [9.53, 8.85, 13.548], [8.917, 2.246, 15.818], [4.393, 1.866, 14.416], [9.983, 0.367, 15.503], [3.216, 3.287, 12.892]]}, "structure_after_r2SCAN": {"cell_angstrom": [10.5, 10.5, 28.0], "elements": "Si O O Si O O Si O O O O O O O O O O O Si Si O Si O O O O Si Si O O Si O O Si Si O Si O Si Si O O O O Si Si O O O O O O O Si Si O O O Si Si Si O O Si O O O Si O O O Si O O O O Hf O O O O Hf O O O O Hf O O O O O O Hf O Hf O O Hf O O O O Hf Hf Hf Hf Hf O Hf Hf Hf Hf O Hf Hf Hf O Hf O O O O Hf O Hf O O O O O O O O O O Hf O O Hf O Hf O O Ti O Ag Ag Ag O O Ti O O Ag Ag O O Ag", "tags": "001001101000110110010000100110111011001001111000011011011100100101110101111211211112112222121222212212221121211121221122111221112212122211222112111111111111111", "positions_angstrom": [[9.808, 4.388, 5.796], [6.827, 3.411, 7.59], [9.833, 6.178, 11.598], [0.954, 9.727, 6.243], [6.502, 7.398, 5.247], [5.042, 6.838, 9.551], [3.014, 4.516, 9.004], [2.878, 5.903, 8.152], [8.653, 7.464, 9.574], [0.759, 0.532, 5.258], [5.803, 4.938, 5.799], [9.678, 7.114, 7.251], [5.784, 6.119, 11.922], [4.413, 1.033, 11.309], [9.866, 4.404, 7.41], [3.052, 8.313, 9.095], [9.681, 1.278, 11.655], [4.779, 7.23, 7.084], [6.358, 0.833, 6.231], [8.782, 0.074, 10.937], [8.28, 4.0, 5.402], [10.03, 7.358, 5.688], [0.396, 3.266, 5.303], [7.738, 0.859, 7.13], [6.199, 4.56, 9.932], [0.888, 8.255, 5.562], [6.811, 3.658, 5.993], [10.104, 7.101, 10.261], [2.434, 9.919, 11.067], [4.859, 0.7, 6.947], [0.051, 4.529, 8.858], [2.913, 7.373, 11.649], [6.376, 2.212, 12.473], [3.263, 0.778, 7.382], [5.84, 3.408, 8.858], [3.642, 4.837, 10.542], [3.914, 7.117, 8.427], [10.159, 9.804, 7.265], [6.01, 1.363, 11.133], [6.037, 6.415, 6.442], [4.265, 3.652, 8.408], [5.707, 4.51, 13.819], [6.083, 2.044, 9.668], [1.547, 3.824, 8.964], [5.138, 5.61, 10.551], [0.844, 1.93, 6.108], [7.196, 6.24, 7.601], [6.655, 10.052, 5.25], [10.175, 5.834, 5.121], [1.845, 1.949, 11.08], [0.35, 6.045, 9.268], [2.39, 1.992, 6.671], [0.713, 8.235, 10.362], [2.966, 0.833, 10.577], [7.415, 8.677, 5.644], [9.175, 9.177, 11.559], [9.47, 4.026, 9.993], [3.168, 0.954, 8.984], [9.21, 0.554, 7.777], [8.287, 7.394, 8.019], [0.51, 2.084, 12.067], [6.299, 2.237, 5.386], [8.869, 8.301, 5.0], [2.312, 8.374, 10.579], [10.222, 1.77, 7.308], [7.988, 4.513, 12.289], [7.151, 0.23, 11.138], [6.784, 5.391, 12.969], [7.6, 8.695, 7.287], [9.056, 0.339, 9.354], [2.43, 9.941, 6.911], [9.431, 4.591, 11.536], [6.402, 2.694, 18.616], [7.446, 6.479, 13.949], [6.266, 5.307, 19.211], [6.247, 9.041, 22.926], [6.065, 4.085, 17.205], [9.668, 0.125, 19.232], [2.749, 9.044, 22.928], [7.469, 5.801, 16.914], [6.305, 8.745, 15.796], [9.754, 9.707, 17.16], [6.831, 2.97, 15.688], [4.493, 6.638, 20.923], [9.74, 5.922, 19.125], [2.738, 0.211, 19.27], [4.492, 2.64, 22.499], [9.745, 6.602, 22.884], [0.995, 9.363, 21.114], [2.745, 3.789, 22.937], [8.25, 8.297, 17.745], [6.243, 1.348, 22.87], [4.363, 2.975, 17.085], [2.746, 10.478, 21.394], [0.988, 1.393, 20.914], [6.247, 10.479, 21.397], [4.491, 1.388, 20.914], [9.534, 8.204, 15.563], [9.747, 10.482, 21.4], [9.747, 9.046, 22.932], [6.004, 7.853, 18.752], [4.496, 9.361, 21.108], [7.996, 1.392, 20.918], [4.497, 7.894, 22.504], [1.02, 1.85, 18.857], [8.136, 1.568, 18.878], [0.993, 2.64, 22.504], [1.389, 1.096, 15.343], [6.24, 3.789, 22.927], [4.46, 6.475, 18.793], [1.144, 6.579, 18.643], [7.852, 6.615, 18.786], [7.998, 7.895, 22.505], [2.74, 2.739, 19.06], [6.244, 5.229, 21.403], [2.744, 5.23, 21.41], [7.718, 7.384, 15.636], [9.721, 2.732, 18.651], [0.996, 7.897, 22.509], [9.743, 1.35, 22.875], [2.857, 4.708, 14.78], [0.718, 8.415, 17.838], [1.672, 2.739, 16.464], [9.745, 5.232, 21.411], [7.999, 6.641, 20.922], [2.584, 9.58, 17.581], [0.988, 0.438, 17.412], [6.304, 0.252, 19.338], [7.996, 4.115, 21.117], [8.0, 9.363, 21.112], [0.067, 3.661, 12.261], [2.746, 6.602, 22.88], [4.515, 5.441, 17.083], [2.741, 1.347, 22.865], [0.995, 4.116, 21.122], [6.249, 6.599, 22.875], [6.349, 9.529, 17.707], [2.531, 9.972, 15.598], [4.491, 4.112, 21.112], [7.994, 2.643, 22.504], [9.743, 3.792, 22.936], [4.424, 1.678, 18.73], [4.531, 10.491, 17.454], [0.991, 6.643, 20.926], [2.797, 4.252, 16.457], [7.926, 0.328, 17.263], [4.828, 10.281, 14.804], [0.918, 6.901, 15.139], [2.802, 6.14, 13.251], [3.113, 7.797, 18.224], [1.493, 5.551, 17.007], [5.772, 2.706, 14.116], [2.741, 5.512, 19.368], [1.128, 1.666, 13.494], [9.579, 8.828, 13.518], [8.533, 1.818, 15.242], [4.236, 1.906, 14.351], [10.035, 0.34, 15.424], [3.162, 3.37, 12.77]]}, "run_times": ["melt and quench of 2 cells with the learned potential PET-MAD, 64 runs (159 atoms): 2,038 to 5,096 s each on 4 vCPUs (AMD EPYC, Intel Xeon).", "r²SCAN relaxation, 122 runs (159 atoms): 91 to 1,051 s each on 16 vCPUs (AMD EPYC, Intel Xeon).", "HSE06 single point, 4 runs (159 atoms): 439 to 852 s each on 16 vCPUs (AMD EPYC, Intel Xeon)."]}